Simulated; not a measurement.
{"formula": "Sr2Pd3CuGa4", "space_group": "P-4m2", "property": "Bader charges", "method": {"name": "r²SCAN, with Bader's analysis of the density", "program": "our DFT code", "known_error": "In our tests on over 100 crystals, our DFT code's and VASP's mean charges of an element differed by 0.01 e in the median, and by about 0.3 e at most, in perchlorates, where our DFT code's match a calculation with all the electrons."}, "notes": ["Sites are numbered by element in the order of the structure's list, and are given only where an element's atoms differ by 0.05 e or more.", "A Bader charge is not an oxidation state: in a salt it's usually smaller, and in an alloy it also counts how the atoms share the space.", "Our own script averages the atoms' charges, and gives any maximum of the density on a bond between two like atoms of a non-metal or metalloid to those atoms.", "Electrons between the atoms, as in an electride, count as an atom's unless the density has a maximum there."], "structure": {"cell": {"a": 4.428, "c": 10.064}, "sites": [["Sr", "2g", 0, 0.5, 0.2448], ["Pd", "1a", 0, 0, 0], ["Pd", "2g", 0, 0.5, 0.6294], ["Cu", "1b", 0.5, 0.5, 0], ["Ga", "1c", 0.5, 0.5, 0.5], ["Ga", "1d", 0, 0, 0.5], ["Ga", "2g", 0, 0.5, 0.8838]], "relaxed_in": "r²SCAN", "starting_structure": "a calculated one from the Alexandria database"}, "values": {"mean_charges_e": {"Sr": 1.41, "Pd": -0.98, "Cu": -0.36, "Ga": 0.12}, "charges_of_unlike_sites_e": {"Pd1": -0.85, "Pd2": -1.04, "Ga1": 0.2, "Ga2": 0.2, "Ga3": 0.04}, "mean_basin_volumes_Å3": {"Sr": 18.4, "Pd": 23.8, "Cu": 17.5, "Ga": 17.8}}, "ground_state": {"method": "r²SCAN", "program": "our DFT code", "energy_above_hull_meV_per_atom": 32, "magnetic_order": "none"}, "run_times": {"this_property": ["Our DFT code, r²SCAN single point with Bader charges (10 atoms, 432 k-points): 50 s on 4 vCPUs (AMD EPYC)."]}}